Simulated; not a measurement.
{"formula": "Ba2CdAs2", "space_group": "Cmc2_1", "property": "relaxed structure and formation energy", "method": {"name": "r²SCAN+rVV10", "program": "dft", "known_error": "On compounds with a large volume per atom in our tests, it missed measured formation enthalpies by 0.06 eV per atom and volumes by 1.7% on average. Its competing phases and elements may have used any of our builds. Put on one zero, their energies agreed within 0.13 meV per atom in nine of ten, but about one magnetic run in fifty ended in another state."}, "notes": ["A learned potential took the relaxation's first steps, and DFT finished it. No distortion of lower symmetry was looked for, except any that an order of spins or orbitals brings, so the crystal may be unstable against one.", "The hull is built from a list of measured and predicted phases of these elements, in the same method. Most of those were relaxed by a learned potential and then loosely by DFT, which in a few left the potential's cell as it was.", "A label such as Ba1 counts that element's sites, in the structure's order.", "The formation energy is relative to bcc Ba, hcp Cd and grey As."], "caution": "Some of these results are doubtful; see the notes after them.", "values": {"formation_energy_eV_per_atom": -1.164, "energy_above_hull_meV_per_atom": 0, "cohesive_energy_eV_per_atom": 3.54, "band_gap_eV": 0.78, "gap_is_direct": true, "least_direct_gap_eV": 0.78, "density_g_per_cm3": 5.53, "volume_Å3_per_atom": 32.25, "magnetic_order": "none", "dimensions_of_bonding": 3, "is_polar": true, "nearest_neighbours_Å": {"Cd–As": 2.74, "Ba–As": 3.19}, "neighbours": {"Ba1": "5 As (1 at 3.19, 2 at 3.29 and 2 at 3.36 Å) and 2 Cd at 3.47 Å [1 more As at 4.09 Å]", "Ba2": "5 As (1 at 3.22, 2 at 3.27 and 2 at 3.41 Å) [BaAs₅ square pyramid]", "Cd": "4 As (2 at 2.74, 1 at 2.87 and 1 at 2.94 Å) and 2 Ba at 3.47 Å [CdAs₄ tetrahedron, angles 103 to 114°]", "As1": "2 Cd at 2.74 Å (114° apart) and 4 Ba (1 at 3.19, 1 at 3.22 and 2 at 3.27 Å)", "As2": "2 Cd at 2.87 and 2.94 Å (127° apart) and 6 Ba (2 at 3.29, 2 at 3.36 and 2 at 3.41 Å)"}, "shortest_distances_of_other_pairs_Å": {"Ba–Ba": 3.95}, "lowest_mixture_of_other_formulas": [{"formula": "Ba3Cd2As4", "space_group": "C2/m", "share_of_atoms": 0.487, "formation_energy_eV_per_atom": -1.058, "structure_is_from": "the Materials Project"}, {"formula": "Ba5As4", "space_group": "Cmce", "share_of_atoms": 0.412, "formation_energy_eV_per_atom": -1.375, "structure_is_by_analogy": true}, {"formula": "BaCd11", "space_group": "I4_1/amd", "share_of_atoms": 0.1, "formation_energy_eV_per_atom": -0.208, "structure_is_from": "the Materials Project"}], "energy_above_that_mixture_meV_per_atom": -60}, "measured": ["Measured at 150 K: a = 4.592 Å, b = 17.405 Å and c = 8.053 Å (Wang et al., Inorganic Chemistry, 2011; COD 4326005). The relaxed volume is 0.2% larger. In the measured cell, the relaxed fractional coordinates put every atom within 0.02 Å of its measured place.", "Measured: volume 32.18 Å³/atom (150 K, diffraction)."], "structure": {"cell": {"a": 4.596, "b": 17.388, "c": 8.071}, "sites": [["Ba", "4a", 0, 0.0388, 0], ["Ba", "4a", 0, 0.204, 0.335], ["Cd", "4a", 0, 0.406, 0.1481], ["As", "4a", 0, 0.1715, 0.7277], ["As", "4a", 0, 0.4403, 0.8001]], "relaxed_in": "r²SCAN+rVV10", "before_relaxation": {"source": "a measured one from the Crystallography Open Database", "space_group": "Cmc2_1", "cell": {"a": 4.592, "b": 17.405, "c": 8.053}, "sites": [["Ba", "4a", 0, 0.038, 0], ["Ba", "4a", 0, 0.2043, 0.3348], ["Cd", "4a", 0, 0.4058, 0.1491], ["As", "4a", 0, 0.171, 0.7295], ["As", "4a", 0, 0.4398, 0.7996]]}}, "notes_on_the_results": {"notes": ["Through its 5 As, Ba1 shares edges with 6 Ba and 4 Cd, and corners with 11 Ba (Ba–As–Ba 107 to 144°) and 2 Cd. Through its 5 As, Ba2 shares edges with 4 Ba and 3 Cd, and corners with 11 Ba (Ba–As–Ba 98 to 144°) and 4 Cd. Through its 4 As, Cd shares edges with 7 Ba, and corners with 6 Ba and 4 Cd (Cd–As–Cd 114 to 127°).", "Learned potentials relaxed some other structures of this formula and put them higher, and DFT didn't calculate them, so one may still be lower. The nearest is in space group Ibam, and is estimated to lie about 40 meV per atom higher.", "The relaxed crystal is itself among the listed phases, one from the Materials Project, and the Materials Project or the COD lists a sample in its space group.", "No moments survive from a start with parallel spins.", "The band gap is direct, at Γ.", "At its size, the gap in r²SCAN+rVV10 is typically 20 to 40% too narrow, by our tests, and can be under half the real one."]}, "run_times": {"relaxation_and_ground_state": ["r²SCAN+rVV10 single point, 3 runs (10 atoms): from 14 s (36 k-points, spin-polarised) to 46 s (192 k-points) on 4 vCPUs, summing to 81 s.", "r²SCAN+rVV10 relaxation (10 atoms, 60 k-points, 5 steps): 21 s on 4 vCPUs (AMD EPYC).", "r²SCAN+rVV10 single point with band energies (10 atoms, 80 k-points, bands at 102 k-points): 18 s on 16 vCPUs (AMD EPYC).", "r²SCAN+rVV10 single point with band energies (10 atoms, 80 k-points, bands at 4 k-points): 25 s on 4 vCPUs (AMD EPYC).", "Together these used 13 vCPU-minutes."]}}